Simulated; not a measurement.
{"formula": "Na2Yb(CO3)2F", "space_group": "C2/c", "property": "relaxed structure and formation energy", "method": {"name": "r²SCAN", "program": "dft", "known_error": "On oxides and halides in our tests, it missed measured formation enthalpies by 0.07 eV per atom and volumes by 1% on average. Its competing phases and elements may have used any of our builds. Put on one zero, their energies agreed within 0.13 meV per atom in nine of ten, but about one magnetic run in fifty ended in another state."}, "notes": ["The values with spin–orbit coupling rest on a further run, with no atom moved and the spins started along c. All the others leave it out.", "The hull is built from a list of measured and predicted phases of these elements, in the same method. Most of those were relaxed by a learned potential and then loosely by DFT, which in a few left the potential's cell as it was.", "A label such as Na1 counts that element's sites, in the structure's order.", "The formation energy is relative to bcc Na, fcc Yb, graphite, O₂ molecules and F₂ molecules.", "Our list of phases has no other structure of this formula, so none was compared.", "r²SCAN binds trivalent Yb too weakly, by about 0.6 eV for each Yb atom beyond its usual error, and divalent YbCl₂ by 0.4, in our tests against measurement. It also puts Yb's filled 4f levels too high, which narrows the gap of a compound of divalent Yb or closes it.", "Beside the open 4f shell of trivalent Ce, Eu or Yb, the gap in r²SCAN usually opens at the 4f levels, and was 4 to 8 times too narrow in our tests on five oxides.", "r²SCAN can choose the wrong magnetic order, or give one to a crystal that really has none."], "caution": "Some of these results are doubtful; see the notes after them.", "structure": {"cell": {"a": 17.313, "b": 6.052, "c": 11.199, "beta": 92.73}, "sites": [["Na", "8f", 0.1113, 0.0936, 0.3779], ["Na", "8f", 0.2543, 0.0951, 0.1367], ["Yb", "8f", 0.06, 0.3402, 0.6268], ["C", "8f", 0.0601, 0.2074, 0.1145], ["C", "8f", 0.2086, 0.4155, 0.5825], ["O", "8f", 0.0031, 0.3206, 0.0654], ["O", "8f", 0.0746, 0.0126, 0.0807], ["O", "8f", 0.1006, 0.3053, 0.1974], ["O", "8f", 0.154, 0.4176, 0.4978], ["O", "8f", 0.1949, 0.2989, 0.6761], ["O", "8f", 0.2307, 0.0279, 0.9273], ["F", "8f", 0.059, 0.2498, 0.8189]], "relaxed_in": "r²SCAN", "before_relaxation": {"source": "a calculated one from the Materials Project", "space_group": "C2/c", "cell": {"a": 17.612, "b": 6.169, "c": 11.503, "beta": 94.58}, "sites": [["Na", "8f", 0.1084, 0.0866, 0.3825], ["Na", "8f", 0.241, 0.0929, 0.1407], ["Yb", "8f", 0.053, 0.3361, 0.6323], ["C", "8f", 0.0669, 0.2034, 0.1161], ["C", "8f", 0.2094, 0.4127, 0.5819], ["O", "8f", 0.0069, 0.2967, 0.0666], ["O", "8f", 0.0883, 0.0146, 0.0835], ["O", "8f", 0.1059, 0.3034, 0.1994], ["O", "8f", 0.156, 0.4027, 0.4989], ["O", "8f", 0.2054, 0.2902, 0.6724], ["O", "8f", 0.2345, 0.0445, 0.9242], ["F", "8f", 0.0615, 0.2424, 0.819]]}}, "values": {"formation_energy_eV_per_atom": -2.286, "energy_above_hull_meV_per_atom": 14, "cohesive_energy_eV_per_atom": 5.4, "band_gap_eV": 0.68, "gap_is_direct": false, "least_direct_gap_eV": 0.71, "density_g_per_cm3": 4.06, "volume_Å3_per_atom": 12.21, "magnetic_order": "ferromagnetic", "kind_of_order_is_decided_in_this_method": false, "net_moment_μB_per_formula_unit": 1.0, "formation_energy_with_spin_orbit_eV_per_atom": -2.296, "band_gap_with_spin_orbit_eV": 0.65, "dimensions_of_bonding": 3, "is_polar": false, "nearest_neighbours_Å": {"C–O": 1.26, "Yb–O": 2.21, "Yb–F": 2.22, "Na–O": 2.24}, "neighbours": {"Na1": "5 O at 2.24 to 2.52 Å and 1 F at 2.35 Å [NaO₅F octahedron, uneven bonds, angles 69 to 115°]", "Na2": "6 O (5 at 2.32 to 2.64 and 1 at 3.05 Å) [1 more O at 3.18 Å]", "Yb": "6 O at 2.21 to 2.39 Å and 2 F at 2.22 and 2.24 Å", "C1 and C2": "3 O at 1.26 to 1.31 Å", "O1": "1 C at 1.30 Å, 2 Yb at 2.36 and 2.37 Å and 1 Na at 2.52 Å", "O2": "1 C at 1.27 Å, 1 Yb at 2.21 Å and 1 Na at 2.47 Å", "O3": "1 C at 1.28 Å, 1 Yb at 2.38 Å and 2 Na at 2.39 and 3.05 Å", "O4": "1 C at 1.31 Å, 1 Yb at 2.28 Å and 2 Na at 2.47 and 2.48 Å", "O5": "1 C at 1.29 Å, 2 Na at 2.32 and 2.64 Å and 1 Yb at 2.39 Å", "O6": "1 C at 1.26 Å and 3 Na (1 at 2.24, 1 at 2.40 and 1 at 2.41 Å)", "F": "2 Yb at 2.22 and 2.24 Å and 1 Na at 2.35 Å"}, "shortest_distances_of_other_pairs_Å": {"Na–C": 2.79, "Na–Yb": 3.32, "Yb–Yb": 3.53, "Na–Na": 3.59}, "lowest_mixture_of_other_formulas": [{"formula": "NaYb(CO3)2", "space_group": "R-3", "share_of_atoms": 0.417, "formation_energy_eV_per_atom": -2.166, "structure_is_from": "our own calculations"}, {"formula": "NaYb(CO3)F2", "space_group": "Pnma", "share_of_atoms": 0.333, "formation_energy_eV_per_atom": -2.787, "structure_is_from": "the Materials Project"}, {"formula": "Na2CO3", "space_group": "C2/m", "share_of_atoms": 0.25, "formation_energy_eV_per_atom": -1.875, "structure_is_from": "the Materials Project"}], "energy_above_that_mixture_meV_per_atom": 14}, "notes_on_the_results": {"notes": ["DFT reaches this structure both by itself and after a learned potential has taken the relaxation's first steps. No distortion of lower symmetry was looked for, except any that an order of spins or orbitals brings, so the crystal may be unstable against one.", "Another state ties with parallel spins, which are shown by convention.", "The lowest orders that were compared lie within 1 meV per magnetic atom of each other, so in this method the crystal would order only below about 10 K, if at all, unless other pairs of spins couple more strongly.", "Through its 5 O and 1 F, Na1 shares a face with 1 Yb, and corners with 4 Na (Na–O–Na 86 to 114°), 4 Yb and 5 C. Through its 6 O, Na2 shares edges with 1 Na and 1 C, and corners with 6 Na (Na–O–Na 86 to 114°), 4 Yb and 4 C. Through its 6 O and 2 F, Yb shares a face with 1 Na, edges with 2 Yb and 2 C, and corners with 8 Na and 2 C. Through its 3 O, C1 shares an edge with 1 Yb, and corners with 4 Na and 2 Yb. Through its 3 O, C2 shares edges with 1 Na and 1 Yb, and corners with 5 Na.", "The relaxed crystal is itself among the listed phases, one from the Materials Project, and the Materials Project or the COD lists a sample in its space group.", "The magnetic order is undecided, since the lowest states are too close to rank with confidence.", "The band gap is indirect, from Γ to the zone-boundary point k = (0.5, 0.5, 0). Both edges of the gap belong to the minority spin. The least direct gap within one spin lies at Γ. Here k is in the reciprocal axes of the conventional cell."]}, "run_times": {"relaxation_and_ground_state": ["The learned potential PET-MAD, first guess at the structure, which DFT may not use (48 atoms): 29 s on 4 vCPUs (AMD EPYC).", "r²SCAN single point, 22 runs: from 11 s (48 atoms, 24 k-points, light settings) to 2.5 min (48 atoms, 72 k-points, spin-polarised) on 16 vCPUs (AMD EPYC), summing to 17 min.", "r²SCAN relaxation, 2 runs (48 atoms, spin-polarised): 36 s (30 k-points, 8 steps) and 46 s (16 k-points, 7 steps) on 16 vCPUs (AMD EPYC).", "r²SCAN single point with band energies, 3 runs (48 atoms, spin-polarised): from 22 s (24 k-points, bands at 15 k-points) to 1.8 min (72 k-points, bands at 103 k-points) on 16 vCPUs (AMD EPYC), summing to 3.5 min.", "r²SCAN+SOC single point with band energies (48 atoms, 24 k-points, bands at 15 k-points): 1.9 min on 16 vCPUs (AMD EPYC).", "Together these used 6.5 vCPU-hours."]}}